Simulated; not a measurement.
{"formula": "Na2CdThS4", "space_group": "P2/m", "property": "effective masses", "method": {"name": "r²SCAN without spin–orbit coupling or phonons, as the bare bands' conductivity masses, averaged over each edge's carriers at 300 K", "program": "The DFT code and BoltzTraP2 26.3.1", "known_error": "We have no test on the bands of thorium, whose masses depend strongly on the functional."}, "notes": ["A carrier's mass is the harmonic mean over directions.", "The distance to the next band is the least at one k-point, among the states within 0.1 eV of the edge.", "In reality an actinide's 5f bands are much changed by spin–orbit coupling and by correlation, which are left out, so the figures for any edge that is made of them are only a rough guide.", "Coordinates of k are in the reciprocal axes of the conventional cell.", "The remaining notes are on the crystal's structure and ground state.", "The gap in r²SCAN is typically 20 to 30% too narrow, by our tests."], "structure": {"cell": {"a": 6.818, "b": 4.068, "c": 7.103, "beta": 109.7}, "sites": [["Na", "1a", 0, 0, 0], ["Na", "1e", 0.5, 0.5, 0], ["Cd", "1f", 0, 0.5, 0.5], ["Th", "1g", 0.5, 0, 0.5], ["S", "2m", 0.2372, 0, 0.7246], ["S", "2n", 0.2606, 0.5, 0.2603]], "relaxed_in": "r²SCAN", "starting_structure": "a calculated one from the Alexandria database"}, "values": {"electron_mass_mₑ": 1.0, "electron_masses_by_direction_mₑ": {"along [101]": 0.7, "along b": 0.77, "at 3° from [10−1]": 7.5}, "electron_density_of_states_mass_mₑ": 1.3, "effective_density_of_conduction_states_at_300_K_per_cm3": 3.7e+19, "conduction_bottom_at": "Γ", "distance_to_the_next_conduction_band_eV": 0.23, "hole_mass_mₑ": 1.1, "hole_masses_by_direction_mₑ": {"at 6° from [101]": 0.66, "along b": 1.3, "at 4° from [10−1]": 2.7}, "hole_density_of_states_mass_mₑ": 1.6, "effective_density_of_valence_states_at_300_K_per_cm3": 5.1e+19, "valence_top_at": "zone-boundary point k = (0, 0.5, 0)", "distance_to_the_next_valence_band_eV": 0.34}, "ground_state": {"method": "r²SCAN", "program": "dft", "energy_above_hull_meV_per_atom": 41, "magnetic_order": "none"}, "run_times": {"this_property": ["r²SCAN single point with band energies (8 atoms, 54 k-points, bands at 84 k-points): 16 s on 4 vCPUs (Intel Xeon).", "r²SCAN single point with band energies, 4 runs (8 atoms, 54 k-points): from 9 s (bands at 262 k-points) to 10 s (bands at 320 k-points) on 16 vCPUs (Intel Xeon), summing to 38 s.", "BoltzTraP2, band interpolation and Boltzmann transport (8 atoms, 5 bands, 602 irreducible k-points): 8 s on 4 vCPUs (AMD EPYC).", "Together these used 12 vCPU-minutes."]}}